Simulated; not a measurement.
{"formula": "FeP2", "space_group": "Pnnm", "property": "Bader charges", "method": {"name": "r²SCAN, with Bader's analysis of the density", "program": "our DFT code", "known_error": "In our tests on over 100 crystals, our DFT code's and VASP's mean charges of an element differed by 0.01 e in the median, and by about 0.3 e at most, in perchlorates, where our DFT code's match a calculation with all the electrons."}, "notes": ["A Bader charge is not an oxidation state: in a salt it's usually smaller, and in an alloy it also counts how the atoms share the space.", "Our own script averages the atoms' charges, and gives any maximum of the density on a bond between two like atoms of a non-metal or metalloid to those atoms."], "structure": {"cell": {"a": 4.928, "b": 5.633, "c": 2.718}, "sites": [["Fe", "2a", 0, 0, 0], ["P", "4g", 0.1713, 0.3692, 0]], "relaxed_in": "r²SCAN", "starting_structure": "a calculated one from the Materials Project"}, "values": {"mean_charges_e": {"Fe": 0.36, "P": -0.18}, "mean_basin_volumes_Å3": {"Fe": 9.5, "P": 14.1}}, "ground_state": {"method": "r²SCAN", "program": "our DFT code", "energy_above_hull_meV_per_atom": 0, "magnetic_order": "none"}, "notes_on_the_results": {"notes": ["The remaining notes are on the crystal's structure and ground state.", "At its size, the gap in r²SCAN is typically 20 to 40% too narrow, by our tests, and can be under half the real one."]}, "run_times": {"this_property": ["Our DFT code, r²SCAN single point with Bader charges (6 atoms, 500 k-points): 27 s on 4 vCPUs (Intel Xeon)."]}}